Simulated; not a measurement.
{"formula": "RbKTl2O2", "space_group": "Cm", "property": "lattice thermal conductivity", "of": {"temperature_K": 300}, "method": {"name": "the phonons' Boltzmann equation with three-phonon, four-phonon and isotope scattering, and wave-like tunnelling between branches, on forces from r²SCAN", "program": "The DFT code, phono3py 4.13 and FourPhonon 1.3, with our own scripts for the force constants", "known_error": "In our test of r²SCAN near 300 K on 7 crystals with such strongly damped phonons, it was typically a factor of 1.4 from the measured value, and mostly too low."}, "notes": ["Rb and K are ordered here on sites with like surroundings, over which a real sample may mix them at random. The conductivity is the ordered model's. Scattering by disorder is left out, so the disordered alloy's may be several times lower, above all where it mixes unlike masses.", "The conductivity is a mean over directions, for the perfect lattice as it is at 0 K, whether or not that survives to this temperature.", "The force constants were fitted to the forces in 244 randomly displaced supercells, with Born charges found by perturbation theory with r²SCAN.", "The strongest bonds set the cubic forces' share, which says little of a loosely held atom.", "The carriers' medians are weighted by the heat that each mode carries, and that of the free path needn't be the product of the other two. These medians follow whichever modes still carry the heat, so more scattering can raise them.", "The carriers' speed along a direction is only its part that way, and the figures that name no direction are of the mean.", "Branches are counted from the lowest at each wavevector.", "The phonons' mesh has 2,090 wavevectors, and a listed mode's share of the heat is that of all its equivalent wavevectors together. The modes nearest Γ also stand for the longer waves that the mesh misses, so their shares, and those of the lowest frequencies, depend on the mesh.", "Tunnelling between branches is in the conductivity, and is left out of the shares of the heat and of the medians.", "An element's sites are numbered in the order in which the structure lists them.", "Wavevectors q are in the reciprocal axes of the conventional cell.", "The vibrations are calculated without spin–orbit coupling, which can shift them with such heavy atoms.", "The remaining notes are on the crystal's structure and ground state.", "The gap in r²SCAN is typically 20 to 30% too narrow, by our tests."], "caution": "Some of these results are doubtful; see the notes after them.", "values": {"conductivity_W_per_m_K": 1.6, "conductivity_by_axis_W_per_m_K": {"a": 0.89, "b": 2.6, "c": 1.4}, "isotopically_pure_conductivity_W_per_m_K": 1.6, "conductivity_in_100_nm_grains_W_per_m_K": 1.3, "conductivity_by_axis_within_one_100_nm_grain_W_per_m_K": {"a": 0.58, "b": 2.2, "c": 1.0}, "frequency_below_which_heat_is_carried_in_100_nm_grains_cm-1": {"50%": 36, "90%": 103}, "percent_of_heat_by_the_lowest_three_branches_in_100_nm_grains": 76, "lattice_thermal_diffusivity_mm2_per_s": 1.0, "isochoric_heat_capacity_MJ_per_m3_K": 1.58, "heat_carriers": {"median_free_path_nm": 18, "median_speed_km_per_s": 1.4, "median_lifetime_ps": 12, "percent_of_heat_capacity_that_carries_half_the_heat": 1.9}, "heat_carriers_along_the_best_direction": {"median_speed_km_per_s": 1.1, "median_lifetime_ps": 7.7, "percent_of_heat_capacity_that_carries_half_the_heat": 3.0}, "heat_carriers_along_the_worst_direction": {"median_speed_km_per_s": 1.0, "median_lifetime_ps": 30, "percent_of_heat_capacity_that_carries_half_the_heat": 0.25}, "frequency_below_which_heat_is_carried_cm-1": {"50%": 30, "90%": 86}, "percent_of_heat_by_frequency_cm-1": {"0 to 20": 31, "20 to 40": 35, "40 to 60": 17, "60 to 80": 6, "80 to 100": 4, "100 to 120": 2, "120 to 140": 1, "140 to 160": 0, "over 160": 5}, "percent_of_heat_by_branch": {"1": 28, "2": 26, "3": 27, "4": 3, "5": 3, "6": 2, "7 to 18": 11}, "modes_that_carry_the_most_heat": [{"branch": 3, "at": "q = (0, 1/19, 0)", "equivalent_wavevectors": 2, "frequency_cm-1": 14, "speed_km_per_s": 2.8, "lifetime_ps": 89, "percent_of_heat": 2.3}, {"branch": 3, "at": "q = (1/5, 0, −1/11)", "equivalent_wavevectors": 2, "frequency_cm-1": 15, "speed_km_per_s": 2.6, "lifetime_ps": 79, "percent_of_heat": 1.8}, {"branch": 2, "at": "q = (1/5, 0, 0)", "equivalent_wavevectors": 2, "frequency_cm-1": 6, "speed_km_per_s": 1.2, "lifetime_ps": 350, "percent_of_heat": 1.7}, {"branch": 1, "at": "q = (0, 0, 1/11)", "equivalent_wavevectors": 2, "frequency_cm-1": 7, "speed_km_per_s": 1.4, "lifetime_ps": 190, "percent_of_heat": 1.3}, {"branch": 3, "at": "q = (1/5, 1/19, 0)", "equivalent_wavevectors": 4, "frequency_cm-1": 16, "speed_km_per_s": 2.4, "lifetime_ps": 38, "percent_of_heat": 1.2}, {"branch": 3, "at": "q = (0, 0, 1/11)", "equivalent_wavevectors": 2, "frequency_cm-1": 14, "speed_km_per_s": 2.8, "lifetime_ps": 45, "percent_of_heat": 1.2}, {"branch": 3, "at": "q = (1/5, 0, 0)", "equivalent_wavevectors": 2, "frequency_cm-1": 12, "speed_km_per_s": 2.3, "lifetime_ps": 62, "percent_of_heat": 1.1}, {"branch": 3, "at": "q = (0, 1/19, 1/11)", "equivalent_wavevectors": 4, "frequency_cm-1": 19, "speed_km_per_s": 2.7, "lifetime_ps": 26, "percent_of_heat": 1.1}], "heat_capacity_weighted_anharmonic_linewidth_percent_of_frequency": 5.7, "cubic_forces_at_classical_thermal_displacements_percent_of_harmonic": 27, "four_phonon_percent_of_heat_carrying_phonons_scattering": 7, "tunnelling_percent_of_conductivity": 7}, "structure": {"cell": {"a": 13.361, "b": 3.657, "c": 6.336, "beta": 106.65}, "sites": [["Rb", "2a", 0, 0, 0], ["K", "2a", 0.2564, 0, 0.6928], ["Tl", "2a", 0.48, 0, 0.491], ["Tl", "2a", 0.7635, 0, 0.1929], ["O", "2a", 0.3709, 0, 0.1298], ["O", "2a", 0.871, 0, 0.556]], "relaxed_in": "r²SCAN", "starting_structure": "a calculated one from the Open Quantum Materials Database"}, "ground_state": {"method": "r²SCAN", "program": "dft", "energy_above_hull_meV_per_atom": 4, "magnetic_order": "none"}, "notes_on_the_results": {"notes": ["The conductivity would be 8% higher without four-phonon scattering, and 4% lower in the relaxation-time approximation.", "Our own correction for the longest sound waves, which phono3py's mesh samples poorly, gives 8% of the conductivity.", "The grains' walls are taken to scatter every phonon. The conductivity in grains includes 0.11 W/(m K) of tunnelling, which was calculated again with the walls' scattering added to the modes' widths. The values by axis within one grain include tunnelling.", "Tunnelling isn't calculated again for the mean values without four-phonon scattering and with one isotope of each element, but is held at 0.11 W/(m K).", "By the fitted force constants, the lowest optical mode at Γ is 51 cm⁻¹, with 91% of its kinetic energy on Tl (48% on Tl2 and 43% on Tl1); and the lowest mode of the waves that double the cell, at the zone-boundary point q = (1, 0, 0), is 21 cm⁻¹, moving the atoms mostly along b, with 77% of its kinetic energy on Tl (41% on Tl1 and 36% on Tl2) and 11% on Rb. Under 40 cm⁻¹ the fit can be off by tens of cm⁻¹, and can hide a weak instability. A mode can be low because its atoms are heavy, so these shares needn't show which atom is held most loosely.", "At 300 K its phonons are strongly damped. Heat then also shifts their frequencies, which is left out, and can change the value by a third or more.", "A separate calculation of its harmonic spectrum, by frozen waves, found no imaginary mode at its own wavevectors."]}, "run_times": {"this_property": ["Drawing of randomly displaced supercells: 1 s on 4 vCPUs (Intel Xeon).", "r²SCAN single point, 238 runs: from 10 s (18 atoms, 12 k-points) to 49 s (30 atoms, 12 k-points) on 4 vCPUs (Intel Xeon), summing to 1.8 h.", "r²SCAN single point, 10 runs: from 8 s (18 atoms, 48 k-points) to 24 s (30 atoms, 32 k-points) on 16 vCPUs (Intel Xeon), summing to 2.5 min.", "r²SCAN DFPT permittivity and Born charges with their ground state (6 atoms, 120 k-points, further k-points of its own for the field's response): 16 s on 16 vCPUs (Intel Xeon).", "phono3py and FourPhonon, phonon Boltzmann transport with three-phonon scattering and randomly sampled four-phonon processes, after a fit of force constants to given forces (6 atoms, 2,090 three-phonon q-points): 5.7 min on 16 vCPUs (AMD EPYC).", "Together these used 9.3 vCPU-hours."]}}